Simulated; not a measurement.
{"formula": "Mn2TiSi", "space_group": "Fm-3m", "property": "relaxed structure and formation energy", "method": {"name": "r²SCAN", "program": "dft", "known_error": "On magnetic metals in our tests, it missed measured formation enthalpies by 0.08 eV per atom and volumes by 2% on average. Its competing phases and elements may have used any of our builds. Put on one zero, their energies agreed within 0.13 meV per atom in nine of ten, but about one magnetic run in fifty ended in another state."}, "notes": ["A learned potential took the relaxation's first steps, and DFT finished it. No distortion of lower symmetry was looked for, except any that an order of spins or orbitals brings, so the crystal may be unstable against one.", "The hull is built from a list of measured and predicted phases of these elements, in the same method. Most of those were relaxed by a learned potential and then loosely by DFT, which in a few left the potential's cell as it was.", "In our tests the cohesive energies of 22 transition metals missed by 0.4 eV per atom on average, and a compound carries its elements' errors in proportion.", "The states at the Fermi level are averaged over about 0.1 eV.", "Our list of phases has no other structure of this formula, so none was compared.", "The relaxed crystal is itself among the listed phases, one from the Materials Project.", "r²SCAN can give a metal moments that are too large, or that the real one lacks, and can choose the wrong order."], "structure": {"cell": {"a": 5.75}, "sites": [["Mn", "8c", 0.25, 0.25, 0.25], ["Ti", "4a", 0, 0, 0], ["Si", "4b", 0.5, 0.5, 0.5]], "relaxed_in": "r²SCAN", "before_relaxation": {"source": "a calculated one from the Open Quantum Materials Database", "space_group": "Fm-3m", "cell": {"a": 5.764}, "sites": [["Mn", "8c", 0.25, 0.25, 0.25], ["Ti", "4a", 0, 0, 0], ["Si", "4b", 0.5, 0.5, 0.5]]}}, "values": {"formation_energy_eV_per_atom": -0.41, "energy_above_hull_meV_per_atom": 90, "cohesive_energy_eV_per_atom": 4.36, "band_gap_eV": 0.0, "states_at_fermi_level_per_eV_per_atom": 0.64, "unenhanced_sommerfeld_coefficient_mJ_per_K2_per_mol_of_atoms": 1.5, "density_g_per_cm3": 6.49, "volume_Å3_per_atom": 11.88, "magnetic_order": "ferrimagnetic", "kind_of_order_is_decided_in_this_method": true, "net_moment_μB_per_formula_unit": 2.0, "dimensions_of_bonding": 3, "is_polar": false, "nearest_neighbours_Å": {"Mn–Si": 2.49, "Mn–Ti": 2.49}, "neighbours": {"Mn": "4 Si at 2.49 Å, 4 Ti at 2.49 Å and 6 Mn at 2.88 Å", "Ti": "8 Mn at 2.49 Å and 6 Si at 2.88 Å", "Si": "8 Mn at 2.49 Å and 6 Ti at 2.88 Å"}, "lowest_mixture_of_other_formulas": [{"formula": "TiMnSi", "space_group": "P-62m", "share_of_atoms": 0.75, "formation_energy_eV_per_atom": -0.667, "structure_is_by_analogy": true}, {"formula": "Mn", "share_of_atoms": 0.25}], "energy_above_that_mixture_meV_per_atom": 90}, "notes_on_the_results": {"notes": ["The formation energy is relative to antiferromagnetic δ-Mn (lower in r²SCAN than its usual form), ω-Ti (lower in r²SCAN than its usual form) and diamond Si."]}, "run_times": {"relaxation_and_ground_state": ["The learned potential PET-OMat, first guess at the structure, which DFT may not use (4 atoms): 13 s on 4 vCPUs (AMD EPYC).", "r²SCAN single point, 3 runs (4 atoms, spin-polarised): from 9 s (9×9×9 k-mesh, light settings) to 30 s (6×6×6 k-mesh) on 4 vCPUs (Intel Xeon), summing to 52 s.", "r²SCAN relaxation, 2 runs (4 atoms, 9×9×9 k-mesh, spin-polarised): 12 s (4 steps) and 17 s (6 steps) on 4 vCPUs (Intel Xeon).", "r²SCAN relaxation, 3 runs (spin-polarised): from 6 s to 15 s (both of those: 4 atoms, 16×16×16 k-mesh, 4 steps) on 16 vCPUs (Intel Xeon), summing to 33 s.", "r²SCAN single point, 13 runs (light settings): from 7 s (4 atoms, 1,024 k-points) to 28 s (8 atoms, 512 k-points, spin-polarised) on 4 vCPUs (Intel Xeon), summing to 3.2 min.", "r²SCAN single point with band energies, 2 runs (4 atoms, 16×16×16 k-mesh, spin-polarised): 13 s (bands at 5 k-points) and 17 s (bands at 145 k-points) on 4 vCPUs (Intel Xeon).", "Together these used 30 vCPU-minutes."]}}